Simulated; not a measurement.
{"formula": "C27H24FeN2", "space_group": "P1", "property": "refractive index and optical absorption", "method": {"name": "r²SCAN+rVV10 by independent particles, moved to HSE06's gap, without excitons, local fields, phonons or spin–orbit coupling", "program": "dft"}, "notes": ["The onsets rest on HSE06's gap, which is too narrow in such crystals, and leave out excitons, which lower a real edge and so take back much of that error, or reverse it. In our two tests, that gap lay 0.3 and 0.4 eV above the measured edge of absorption.", "Coordinates of k are in the reciprocal axes of the conventional cell.", "The remaining notes are on the crystal's structure and ground state.", "In a crystal of molecules, the gap in r²SCAN+rVV10 was typically 35 to 45% narrower than by G₀W₀ in our tests."], "caution": "Some of these results are doubtful; see the notes after them.", "structure": {"cell": {"a": 7.163, "b": 8.638, "c": 9.72, "alpha": 115.19, "beta": 112.27, "gamma": 91.06}, "sites": [["N", "1a", 0.0134, 0.0025, 0.0048], ["N", "1a", 0.4555, 0.7416, 0.9306], ["H", "1a", 0.0048, 0.6631, 0.2765], ["H", "1a", 0.0451, 0.2564, 0.6192], ["H", "1a", 0.1423, 0.9981, 0.2312], ["H", "1a", 0.0866, 0.3698, 0.1671], ["H", "1a", 0.1381, 0.2186, 0.8984], ["H", "1a", 0.1423, 0.6353, 0.7813], ["H", "1a", 0.2261, 0.8342, 0.7901], ["H", "1a", 0.3113, 0.5841, 0.9898], ["H", "1a", 0.2867, 0.6371, 0.6687], ["H", "1a", 0.2869, 0.9294, 0.4661], ["H", "1a", 0.3381, 0.1877, 0.1459], ["H", "1a", 0.3518, 0.2502, 0.5089], ["H", "1a", 0.3713, 0.1579, 0.7481], ["H", "1a", 0.398, 0.8066, 0.1453], ["H", "1a", 0.5128, 0.8516, 0.7292], ["H", "1a", 0.5758, 0.6673, 0.1211], ["H", "1a", 0.7038, 0.1597, 0.2202], ["H", "1a", 0.6956, 0.4907, 0.638], ["H", "1a", 0.7242, 0.3431, 0.022], ["H", "1a", 0.6882, 0.0262, 0.3783], ["H", "1a", 0.8284, 0.8519, 0.2059], ["H", "1a", 0.9097, 0.7156, 0.527], ["H", "1a", 0.927, 0.5493, 0.9549], ["H", "1a", 0.9866, 0.4231, 0.4129], ["Fe", "1a", 0.7294, 0.2065, 0.7067], ["C", "1a", 0.0085, 0.1421, 0.7778], ["C", "1a", 0.1641, 0.6503, 0.3107], ["C", "1a", 0.2084, 0.4873, 0.2501], ["C", "1a", 0.2687, 0.7111, 0.7848], ["C", "1a", 0.3239, 0.8014, 0.4182], ["C", "1a", 0.4157, 0.4688, 0.2946], ["C", "1a", 0.4351, 0.6996, 0.054], ["C", "1a", 0.4645, 0.3022, 0.2303], ["C", "1a", 0.4725, 0.3037, 0.6354], ["C", "1a", 0.4826, 0.2553, 0.7613], ["C", "1a", 0.5285, 0.7901, 0.4656], ["C", "1a", 0.5787, 0.6218, 0.4039], ["C", "1a", 0.6362, 0.8295, 0.959], ["C", "1a", 0.6488, 0.8775, 0.8409], ["C", "1a", 0.6667, 0.287, 0.2723], ["C", "1a", 0.6548, 0.4317, 0.7036], ["C", "1a", 0.6706, 0.3541, 0.9071], ["C", "1a", 0.7001, 0.9457, 0.5706], ["C", "1a", 0.7772, 0.4624, 0.8712], ["C", "1a", 0.7851, 0.6006, 0.4449], ["C", "1a", 0.7703, 0.041, 0.5033], ["C", "1a", 0.8217, 0.8779, 0.105], ["C", "1a", 0.8276, 0.4369, 0.3811], ["C", "1a", 0.8364, 0.9599, 0.8668], ["C", "1a", 0.8494, 0.0092, 0.743], ["C", "1a", 0.9592, 0.1616, 0.6304], ["C", "1a", 0.9992, 0.9616, 0.1191]], "relaxed_in": "r²SCAN+rVV10", "starting_structure": "a measured one from the Crystallography Open Database"}, "values": {"refractive_index_at_long_wavelengths": 1.83, "electronic_permittivity": 3.34, "refractive_index_at_589_nm": 1.88, "refractive_index_at_589_nm_by_polarisation": {"at 13° from c": 1.76, "at 27° from b": 1.91, "at 21° from a": 1.97}, "birefringence_at_long_wavelengths": 0.182, "birefringence_at_589_nm": 0.21, "abbe_number": 21, "onset_of_direct_absorption_at_1_per_μm_eV": 3.59, "onset_above_band_gap_eV": 0.06, "onset_of_direct_absorption_at_10_per_μm_eV": 4.2, "direct_absorption_at_589_nm_per_μm": 0, "efficiency_of_an_ideal_solar_cell_0.5_μm_thick_by_direct_absorption_percent": 0.6}, "ground_state": {"method": "r²SCAN+rVV10", "program": "dft", "energy_above_hull_meV_per_atom": 173, "magnetic_order": "none"}, "notes_on_the_results": {"notes": ["The shift to HSE06's gap, of 1.26 eV, is probably set by d or f levels. It would then be false for the other transitions, and this spectrum far from the real one.", "Every transition is moved up by 1.26 eV, which makes the least direct gap 3.57 eV, as in HSE06. The band gap in HSE06 is 3.53 eV, and without phonons nothing is absorbed between the two.", "The transition across r²SCAN+rVV10's least direct gap, at the zone-boundary point k = (0.5, 0, 0), is forbidden or nearly so: its Kane energy 2|p|²/m is under 0.01 eV. The first transition at that point whose mean Kane energy is 1 eV or more lies 1.87 eV higher.", "Some polarisation reaches 1 per μm at 3.57 eV, but from 3.81 to 4.04 eV none does, and only at 4.14 eV do they all. The first polarisation lies at 49° from b and the last at 43° from a, 72° apart. In between, the strongest absorption falls back to 0.10 per μm, at 3.88 eV.", "Up to 11 eV, the mean ε₂, smoothed by 0.1 eV, has 5 peaks, of which the lowest in energy and the most prominent are 0.78 at 4.2 eV, 2.5 at 4.7 eV, 7.4 at 5.5 eV and 4.9 at 6.4 eV.", "A weaker band lies below the main absorption, and the onset at 1 per μm may be either's.", "If this gap lies between the filled and the empty d levels of Fe, HSE06 may overstate it, since in pyrite it sets such levels over 1 eV farther apart than GW does (Zhang and Jiang, 2021, Front. Chem. 9, 747972). The onsets would then be too high, and the index too low."], "on_the_method": {"known_error": "In our test on pyrite, in which so large a shift was set by d levels, this method put the edge of absorption over 1 eV too high."}}, "run_times": {"this_property": ["HSE06 single point with band energies (54 atoms, 24 k-points, bands at 4 k-points): 48 s on 32 vCPUs (AMD EPYC).", "r²SCAN+rVV10 single point with independent-particle optics (54 atoms, 36 k-points, 208 bands, k·p interpolation between the k-points): 60 s on 16 vCPUs (AMD EPYC).", "r²SCAN+rVV10 single point with independent-particle optics (54 atoms, 36 k-points, 1 k-point for the optics, 74 empty bands): 42 s on 16 vCPUs (AMD EPYC).", "Together these used 53 vCPU-minutes."]}}